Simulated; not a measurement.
{"formula": "Na2BeB2O5", "space_group": "C2/c", "property": "point defect", "of": {"defect": "Si on B's site"}, "method": {"name": "r²SCAN supercell at one k-point, searched from several starting structures in PBEsol, corrected for its size, and set against HSE06's band edges", "program": "VASP 6.6.1, with our DFT code for the band edges and the permittivity, and pydefect 0.10.1 for the correction"}, "notes": ["Charges from +1 to −1 were calculated, in a supercell of 80 atoms whose images lie 9.7 Å apart. There, at one mean-value k-point, away from Γ, VASP relaxed eleven defect structures with PBEsol, and then, with r²SCAN, the best at each charge that the defect held. A relaxation stops, often at its first step in the second functional, once it is predicted to gain under 4 meV more in the first or 8 meV in the second, and that gain is counted. One that runs out of steps may have up to 50 meV left. The size correction (after Kumagai and Oba) uses a static permittivity of 4.6 to 6.1 by axis.", "The remaining notes are on the crystal's structure and ground state.", "The gap in r²SCAN is typically 20 to 30% too narrow, by our tests."], "caution": "Some of these results are doubtful; see the notes after them.", "values": {"host_band_gap_eV": 6.76, "stable_charges": [1, -1], "transition_levels": [{"charges": "+1/-1", "above_valence_band_eV": 4.67, "below_conduction_band_eV": 2.09}], "formation_energy_with_fermi_level_at_valence_band_top_eV": {"+1": -2.56, "0": 2.46, "-1": 6.79}, "formation_energy_with_fermi_level_in_mid_gap_eV": 0.82, "growth_for_these_energies": {"favours_the_defect": "most", "chemical_potentials_from_elements_at_0_K_eV": {"Si": -0.55, "B": -0.14}, "in_equilibrium_with": ["solid B₆O from the Materials Project", "solid Na₂BeSiO₄ from the Materials Project", "solid Na₂BeSi₂O₆ from the Materials Project"]}, "capture_of_a_carrier": {"charge_before": -1, "captures": "hole", "zero_phonon_line_eV": 4.33, "relaxation_energy_eV": 1.85, "mean_phonon_energy_meV": 90, "huang_rhys_factor": 20.5, "classical_barrier_to_nonradiative_capture_eV": 0.82, "emission_peak_if_radiative_eV": 2.47, "emission_width_at_300_K_eV": 0.99}}, "structure": {"cell": {"a": 5.782, "b": 8.143, "c": 8.868, "beta": 100.28}, "sites": [["Na", "8f", 0.0148, 0.1948, 0.0749], ["Be", "4e", 0, 0.7904, 0.25], ["B", "8f", 0.1652, 0.4928, 0.6768], ["O", "4e", 0, 0.4267, 0.25], ["O", "8f", 0.1559, 0.3277, 0.6588], ["O", "8f", 0.1697, 0.0888, 0.8722]], "relaxed_in": "r²SCAN", "starting_structure": "a measured one from the Crystallography Open Database"}, "ground_state": {"method": "r²SCAN", "program": "our DFT code", "energy_above_hull_meV_per_atom": 0, "magnetic_order": "none"}, "notes_on_the_results": {"notes": ["Aligned by the mean electrostatic potential, HSE06's valence-band top lies 0.84 eV below r²SCAN's, and its conduction-band bottom 0.29 eV above r²SCAN's, whose gap is 5.63 eV with the supercell's settings. Unless it is said below, a deep level stays put while those edges move, so its depth changes by that edge's shift.", "The level (+1/−1) takes more than one electron at once (negative U), and there the charge 0 lies 0.35 eV higher.", "At a charge of +1, it has 4 O at 1.59 to 1.68 Å, where B had 3 O at 1.35 to 1.41 Å, and lies 0.5 Å off the site, and one O atom has moved 1.3 Å towards the defect's site. At a charge of −1, it has 3 O at 1.63 to 1.69 Å, where B had 3 O at 1.35 to 1.41 Å, and lies 0.7 Å off the site.", "At a charge of −1 the defect can capture a hole from the valence-band top, which frees 4.33 eV. The atoms then move, by 2.9 amu^½ Å in mass-weighted distance, and give 1.85 eV to phonons, so the emission peaks at 2.47 eV. Of that relaxation, 0.46 eV is the correction for the cell's size, mostly for the ions' polarisation beyond it. The motion and its forces are only those within the cell. By the forces that set off that motion, the phonons' mean energy is 90 meV, and so the Huang–Rhys factor is 21. That makes the band 0.96 eV wide at half its height in the cold, and 0.99 eV at 300 K. The two states' parabolas cross 0.82 eV up, which is the classical barrier to capture without light. Any error in HSE06's gap passes into these energies. This capture is at the level (0/−1), 4.33 eV above the valence-band top and 2.43 eV below the conduction-band bottom. That isn't among the levels above, since the state at a charge of 0 misses being stable by 0.35 eV where it comes nearest. In that state, with one unpaired electron and 41% of the atoms' spin on one Si, it has 3 O at 1.60 to 1.65 Å, where B had 3 O at 1.35 to 1.41 Å, and lies 0.4 Å off the site. Stiff modes rule the phonons' mean energy, so the Huang–Rhys factor is a lower bound. The hole is taken from its band's edge, though by this method it first traps itself in this crystal, by 1.08 eV, which would lower the zero-phonon line by as much. In our tests in GaN, this method's emission peaks were 0.15 to 0.9 eV too low.", "O₂ is taken as no richer than at 1000 K and 1 bar, and all else is at 0 K. With the Fermi level less than 2.56 eV above the valence-band top its energy is below zero, so it would form until it had pushed the Fermi level back. The supercell's shape and volume were held, and the strain around this Si reaches its images, so the formation energies may be too high or too low.", "Only the nearest neighbours are listed, so longer bonds may be left out. HSE06 often makes so wide a gap too narrow, by a few tenths of an eV or, in the widest, by over 2 eV, so levels may lie further from one edge or both than is given, and one just inside the true gap may be missed. The edges' error also passes into the formation energies of charged states, and of those with a shallow or localised carrier."], "on_the_method": {"known_error": "Twenty donors' levels were 0.15 eV from measured ones on average, but the seven deeper than 0.1 eV were 0.4 off and the worst 1.4; formation energies were 0.5 eV off for Schottky and Frenkel pairs, nearly all in halides, and a like calculation of neutral oxygen vacancies was 0.8 eV off."}}, "run_times": {"this_property": ["Our DFT code, r²SCAN single point (20 atoms, 42 k-points): 16 s on 4 vCPUs (Intel Xeon).", "Our DFT code, HSE06 single point with band energies (20 atoms, 30 k-points, bands at 2 k-points): 78 s on 16 vCPUs (Intel Xeon).", "Our DFT code, r²SCAN single point with band energies (20 atoms, 108 k-points, bands at 4 k-points): 22 s on 4 vCPUs (Intel Xeon).", "Our DFT code, r²SCAN DFPT Γ-point phonons, permittivity and Born charges with their ground state (20 atoms, 42 k-points, further k-points of its own for the field's response): 41 s on 16 vCPUs (Intel Xeon).", "pydefect, finite-size charge corrections, 10 runs: 1 to 2 s each on 4 vCPUs (AMD EPYC), summing to 18 s.", "Its runs, timed or not, include those on the perfect crystal, and any on an element, but not those behind its hull of competing phases."]}}